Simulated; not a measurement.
{"formula": "ErCuSi", "space_group": "P6_3/mmc", "property": "Bader charges", "method": {"name": "r²SCAN, with Bader's analysis of the density", "program": "our DFT code", "known_error": "In our tests on ten compounds of lanthanides with 4f in the core, our DFT code's charge on the lanthanide was 0.03 to 0.08 e higher than VASP's, and no other element's differed by more."}, "notes": ["A Bader charge is not an oxidation state: in a salt it's usually smaller, and in an alloy it also counts how the atoms share the space.", "Our own script averages the atoms' charges, and gives any maximum of the density on a bond between two like atoms of a non-metal or metalloid to those atoms.", "Electrons between the atoms, as in an electride, count as an atom's unless the density has a maximum there.", "The remaining notes are on the crystal's structure and ground state.", "Er is calculated as trivalent, with its 4f electrons held in the core, so their moment and levels are left out. Its PAW file is pslibrary's, regenerated with an added f projector that was set by agreement with VASP."], "caution": "The crystal's structure or ground state is in some doubt; see the notes after the results.", "values": {"mean_charges_e": {"Er": 1.65, "Cu": -0.62, "Si": -1.03}, "mean_basin_volumes_Å3": {"Er": 15.5, "Cu": 16.4, "Si": 21.9}}, "structure": {"cell": {"a": 4.087, "c": 7.442}, "sites": [["Er", "2a", 0, 0, 0], ["Cu", "2c", "1/3", "2/3", 0.25], ["Si", "2d", "1/3", "2/3", 0.75]], "relaxed_in": "r²SCAN", "starting_structure": "a measured one from the Crystallography Open Database"}, "ground_state": {"method": "r²SCAN", "program": "our DFT code", "energy_above_hull_meV_per_atom": 0, "magnetic_order_without_4f_moments": "none"}, "notes_on_the_results": {"notes": ["The remaining notes are on the crystal's structure and ground state.", "Only estimates put some other structures of this formula higher, so one may still be lower. They rest partly on a stored DFT result in VASP's r²SCAN, shifted by a fit to the scale of our DFT code's r²SCAN, and partly on a structure that a learned potential relaxed, and DFT didn't."]}, "run_times": {"this_property": ["Our DFT code, r²SCAN single point with Bader charges (6 atoms, 1,008 k-points): 20 s on 4 vCPUs (AMD EPYC)."]}}